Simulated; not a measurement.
{"series": "Permittivity and gap: rutile TiO₂ with 2 Al for Ti and 1 O vacancy in 8 formula units, in the lowest arrangement found, as a (hkl) film clamped to the lattice of IrO₂", "what_changes": "the film's plane", "about": "These values are gathered from the members' own records, and the series may have further members that aren't given here. A pair of members is compared in the methods that have both. The methods disagree on it if two put it in opposite orders, each by more than any stated margin, and it's otherwise too close to tell if one is within that margin. Signs are counted likewise. A percentage is null where the mean size is within the margin. Agreement between methods doesn't show that they're right.", "quantities": [{"quantity": "1000 over the static permittivity normal to the film", "methods_and_checks": ["DFT in VASP at 0 K, in small ordered cells, from structures that the learned potential PET-MAD proposed. Each functional has its own relaxations. A ferroelectric cell's permittivity is that of one frozen domain. So a dopant or strain that makes it more polar can lower it here, and yet raise it at room temperature, by bringing the Curie point nearer. No such permittivity has a check against measurements. Of the checks against measurements that bear on such cells, r²SCAN+rVV10 passed 1 and missed 4, as the members' records say. It missed the check of changes with doping and alloying. A doped cell is one arrangement in one shape of cell, either of which can decide the sign of a change. Undoped rutile TiO₂ is much too soft here. Its permittivity in r²SCAN+rVV10 is about 270 along a and 440 along c, against a measured 90 and 167 at room temperature, and 115 and 251 at 4 K (Samara and Peercy). So it probably turns polar too readily with strain or dopants. In PBEsol even the stress-free crystal distorts, by its vibration at (½, ½, ¼), which the real one doesn't."], "members": [{"member": "(101)", "note": "As the cell repeats, its added Al atoms form endless sheets of sites under 4.7 Å apart. By formal charges, its ions' shifts give a polarisation in µC/cm² of 12.3 in r²SCAN+rVV10, 13.3 in PBEsol and 11.3 in the LDA. Since the film keeps the shear of its dopants' order, lengths in its plane differ by up to 1.2% in r²SCAN+rVV10 from those of an unsheared film on that electrode, whose permittivity could differ by tens of percent. Its own record lists a doubt.", "r²SCAN+rVV10": 16.6, "PBEsol": 14.6, "LDA": 16.6}, {"member": "(110)", "note": "As the cell repeats, its added Al atoms form endless sheets of sites under 4.7 Å apart. By formal charges, its ions' shifts give a polarisation in µC/cm² of 22.9 in r²SCAN+rVV10, 24 in PBEsol and 23 in the LDA. Since the film keeps the shear of its dopants' order, lengths in its plane differ by up to 1.5% in r²SCAN+rVV10 from those of an unsheared film on that electrode, whose permittivity could differ by tens of percent. Its own record lists a doubt.", "r²SCAN+rVV10": 31.8, "PBEsol": 33.5, "LDA": 30.7}], "agreement": {"margin": 0.5, "all methods": {"on_each_member's_sign": {"agree": 2, "disagree": 0}, "on_each_pair's_order": {"agree": 1, "disagree": 0}}, "PBEsol against r²SCAN+rVV10": {"on_each_member's_sign": {"agree": 2, "disagree": 0}, "on_each_pair's_order": {"agree": 1, "disagree": 0}, "mean_difference": -0.15, "mean_absolute_difference_as_percent_of_the_mean_size": 7.6, "mean_absolute_difference_in_changes_between_members_as_percent_of_their_mean_size": 24.3}, "LDA against r²SCAN+rVV10": {"on_each_member's_sign": {"agree": 2, "disagree": 0}, "on_each_pair's_order": {"agree": 1, "disagree": 0}, "mean_difference": -0.55, "mean_absolute_difference_as_percent_of_the_mean_size": 2.3, "mean_absolute_difference_in_changes_between_members_as_percent_of_their_mean_size": 7.2}}}, {"quantity": "1000 over the mean static permittivity", "methods_and_checks": ["DFT in VASP at 0 K, in small ordered cells, from structures that the learned potential PET-MAD proposed. Each functional has its own relaxations. A ferroelectric cell's permittivity is that of one frozen domain. So a dopant or strain that makes it more polar can lower it here, and yet raise it at room temperature, by bringing the Curie point nearer. No such permittivity has a check against measurements. Of the checks against measurements that bear on such cells, r²SCAN+rVV10 passed 1 and missed 4, as the members' records say. It missed the check of changes with doping and alloying. A doped cell is one arrangement in one shape of cell, either of which can decide the sign of a change. Undoped rutile TiO₂ is much too soft here. Its permittivity in r²SCAN+rVV10 is about 270 along a and 440 along c, against a measured 90 and 167 at room temperature, and 115 and 251 at 4 K (Samara and Peercy). So it probably turns polar too readily with strain or dopants. In PBEsol even the stress-free crystal distorts, by its vibration at (½, ½, ¼), which the real one doesn't."], "members": [{"member": "(101)", "note": "As the cell repeats, its added Al atoms form endless sheets of sites under 4.7 Å apart. By formal charges, its ions' shifts give a polarisation in µC/cm² of 12.3 in r²SCAN+rVV10, 13.3 in PBEsol and 11.3 in the LDA. Since the film keeps the shear of its dopants' order, lengths in its plane differ by up to 1.2% in r²SCAN+rVV10 from those of an unsheared film on that electrode, whose permittivity could differ by tens of percent. Its own record lists a doubt.", "r²SCAN+rVV10": 23.1, "PBEsol": 21.5, "LDA": 22.5}, {"member": "(110)", "note": "As the cell repeats, its added Al atoms form endless sheets of sites under 4.7 Å apart. By formal charges, its ions' shifts give a polarisation in µC/cm² of 22.9 in r²SCAN+rVV10, 24 in PBEsol and 23 in the LDA. Since the film keeps the shear of its dopants' order, lengths in its plane differ by up to 1.5% in r²SCAN+rVV10 from those of an unsheared film on that electrode, whose permittivity could differ by tens of percent. Its own record lists a doubt.", "r²SCAN+rVV10": 28.0, "PBEsol": 27.6, "LDA": 26.2}], "agreement": {"margin": 0.4, "all methods": {"on_each_member's_sign": {"agree": 2, "disagree": 0}, "on_each_pair's_order": {"agree": 1, "disagree": 0}}, "PBEsol against r²SCAN+rVV10": {"on_each_member's_sign": {"agree": 2, "disagree": 0}, "on_each_pair's_order": {"agree": 1, "disagree": 0}, "mean_difference": -1.0, "mean_absolute_difference_as_percent_of_the_mean_size": 3.9, "mean_absolute_difference_in_changes_between_members_as_percent_of_their_mean_size": 24.5}, "LDA against r²SCAN+rVV10": {"on_each_member's_sign": {"agree": 2, "disagree": 0}, "on_each_pair's_order": {"agree": 1, "disagree": 0}, "mean_difference": -1.2, "mean_absolute_difference_as_percent_of_the_mean_size": 4.7, "mean_absolute_difference_in_changes_between_members_as_percent_of_their_mean_size": 24.5}}}, {"quantity": "the permittivity between fields of ±1 MV/cm normal to the film", "methods_and_checks": ["DFT in VASP at 0 K, in small ordered cells, from structures that the learned potential PET-MAD proposed. Each functional has its own relaxations. Of the checks against measurements that bear on such cells, r²SCAN+rVV10 passed none and missed 1, as the members' records say. A doped cell is one arrangement in one shape of cell, either of which can decide the sign of a change."], "members": [{"member": "(101)", "note": "As the cell repeats, its added Al atoms form endless sheets of sites under 4.7 Å apart. Since the film keeps the shear of its dopants' order, lengths in its plane differ by up to 1.2% in r²SCAN+rVV10 from those of an unsheared film on that electrode, whose permittivity could differ by tens of percent. Its own record lists a doubt.", "r²SCAN+rVV10": 59.5, "PBEsol": 67.2, "LDA": 59.4}, {"member": "(110)", "note": "As the cell repeats, its added Al atoms form endless sheets of sites under 4.7 Å apart. Since the film keeps the shear of its dopants' order, lengths in its plane differ by up to 1.5% in r²SCAN+rVV10 from those of an unsheared film on that electrode, whose permittivity could differ by tens of percent. Its own record lists a doubt.", "r²SCAN+rVV10": 31.5, "PBEsol": 30.1, "LDA": 32.8}], "agreement": {"margin": 1.8, "all methods": {"on_each_member's_sign": {"agree": 2, "disagree": 0}, "on_each_pair's_order": {"agree": 1, "disagree": 0}}, "PBEsol against r²SCAN+rVV10": {"on_each_member's_sign": {"agree": 2, "disagree": 0}, "on_each_pair's_order": {"agree": 1, "disagree": 0}, "mean_difference": 3.15, "mean_absolute_difference_as_percent_of_the_mean_size": 10.0, "mean_absolute_difference_in_changes_between_members_as_percent_of_their_mean_size": 32.5}, "LDA against r²SCAN+rVV10": {"on_each_member's_sign": {"agree": 2, "disagree": 0}, "on_each_pair's_order": {"agree": 1, "disagree": 0}, "mean_difference": 0.6, "mean_absolute_difference_as_percent_of_the_mean_size": 1.5, "mean_absolute_difference_in_changes_between_members_as_percent_of_their_mean_size": 5.0}}}, {"quantity": "the gap, in eV", "methods_and_checks": ["DFT in VASP at 0 K, in small ordered cells, from structures that the learned potential PET-MAD proposed. Each functional has its own relaxations, but for the hybrids and any G₀W₀, which are on the r²SCAN+rVV10 structures. Of the checks against measurements that bear on such cells, HSE06 passed 1 and missed none, as the members' records say. A doped cell is one arrangement in one shape of cell, either of which can decide the sign of a change."], "members": [{"member": "(101)", "note": "As the cell repeats, its added Al atoms form endless sheets of sites under 4.7 Å apart. Since the film keeps the shear of its dopants' order, lengths in its plane differ by up to 1.2% in r²SCAN+rVV10 from those of an unsheared film on that electrode, whose permittivity could differ by tens of percent. Its own record lists a doubt.", "r²SCAN+rVV10": 2.57, "PBEsol": 2.18, "LDA": 2.15, "HSE06": 3.81, "dielectric-dependent hybrid": 3.78}, {"member": "(110)", "note": "As the cell repeats, its added Al atoms form endless sheets of sites under 4.7 Å apart. Since the film keeps the shear of its dopants' order, lengths in its plane differ by up to 1.5% in r²SCAN+rVV10 from those of an unsheared film on that electrode, whose permittivity could differ by tens of percent. Its own record lists a doubt.", "r²SCAN+rVV10": 2.61, "PBEsol": 2.24, "LDA": 2.22, "HSE06": 3.86, "dielectric-dependent hybrid": 3.85}], "agreement": {"margin": 0.02, "all methods": {"on_each_member's_sign": {"agree": 2, "disagree": 0}, "on_each_pair's_order": {"agree": 1, "disagree": 0}}, "PBEsol against r²SCAN+rVV10": {"on_each_member's_sign": {"agree": 2, "disagree": 0}, "on_each_pair's_order": {"agree": 1, "disagree": 0}, "mean_difference": -0.38, "mean_absolute_difference_as_percent_of_the_mean_size": 14.7, "mean_absolute_difference_in_changes_between_members_as_percent_of_their_mean_size": 50.0}, "LDA against r²SCAN+rVV10": {"on_each_member's_sign": {"agree": 2, "disagree": 0}, "on_each_pair's_order": {"agree": 1, "disagree": 0}, "mean_difference": -0.405, "mean_absolute_difference_as_percent_of_the_mean_size": 15.6, "mean_absolute_difference_in_changes_between_members_as_percent_of_their_mean_size": 75.0}, "HSE06 against r²SCAN+rVV10": {"on_each_member's_sign": {"agree": 2, "disagree": 0}, "on_each_pair's_order": {"agree": 1, "disagree": 0}, "mean_difference": 1.25, "mean_absolute_difference_as_percent_of_the_mean_size": 48.1, "mean_absolute_difference_in_changes_between_members_as_percent_of_their_mean_size": 25.0}, "dielectric-dependent hybrid against r²SCAN+rVV10": {"on_each_member's_sign": {"agree": 2, "disagree": 0}, "on_each_pair's_order": {"agree": 1, "disagree": 0}, "mean_difference": 1.23, "mean_absolute_difference_as_percent_of_the_mean_size": 47.3, "mean_absolute_difference_in_changes_between_members_as_percent_of_their_mean_size": 75.0}}}]}